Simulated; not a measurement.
{"formula": "Ag2CuPO4", "space_group": "P1", "property": "electronic permittivity and Born charges", "method": {"name": "HSE06 perturbation theory, with the ions held, on the structure from r²SCAN", "program": "dft", "known_error": "In our tests of HSE06 on 19 crystals without moments, the electronic permittivity was typically 2% from the measured one, and at worst 35% too low."}, "notes": ["The indices and the reflectance, at normal incidence, hold well below the gap and above the vibrations, and the polarisability is by Clausius and Mossotti's relation. A single permittivity is a mean over directions, and the single index and the reflectance follow from the mean electronic permittivity. The principal indices are listed lowest first, and the birefringence is their spread.", "Tensors have x along a and y in the plane of a and b, and a Born tensor is that of the atom at its site's listed position, with a row for each direction of the field. An element's sites are numbered in the structure's order.", "The structure's stability wasn't tested in HSE06.", "The remaining notes are on the crystal's structure and ground state.", "r²SCAN binds monovalent Cu in oxides too weakly against divalent Cu and the metal, by about 0.1 eV for each Cu atom in our test against measurement. So it makes Cu₂O unstable against CuO and Cu, though the real one is stable.", "r²SCAN puts Cu's and Ag's filled d levels too high, so such a compound's gap is typically 0.8 to 1.5 eV too narrow, and can close."], "caution": "Some of these results are doubtful; see the notes after them.", "values": {"electronic_permittivity": 4.03, "refractive_index": 2.01, "principal_refractive_indices": [1.954, 2.015, 2.049], "birefringence": 0.095, "reflectance_below_the_gap": 0.112, "electronic_polarisability_Å3_per_formula_unit": 12.2, "electronic_permittivity_tensor": [[4.08, -0.11, 0.14], [-0.11, 4.02, 0.06], [0.14, 0.06, 3.97]], "born_charges_e": [{"site": "Ag1", "mean": 1.32, "tensor": [[1.35, 0.05, -0.05], [-0.04, 1.33, -0.12], [-0.1, -0.08, 1.26]]}, {"site": "Ag2", "mean": 1.41, "tensor": [[1.52, 0.04, -0.05], [-0.06, 1.56, -0.08], [-0.03, -0.05, 1.14]]}, {"site": "Cu", "mean": 1.11, "tensor": [[1.06, 0.07, -0.35], [0.16, 1.04, -0.2], [-0.33, -0.23, 1.22]]}, {"site": "P", "mean": 3.57, "tensor": [[3.76, -0.06, -0.05], [0.35, 3.38, 0.25], [-0.37, -0.24, 3.57]]}, {"site": "O1", "mean": -1.76, "tensor": [[-2.19, -0.65, 0.65], [-0.63, -1.4, 0.39], [0.83, 0.58, -1.68]]}, {"site": "O2", "mean": -1.86, "tensor": [[-1.56, 0.47, 0.28], [0.16, -2.25, -0.31], [0.34, -0.37, -1.78]]}, {"site": "O3", "mean": -1.91, "tensor": [[-2.01, -0.02, -0.48], [-0.21, -1.87, -0.41], [-0.34, -0.19, -1.85]]}, {"site": "O4", "mean": -1.88, "tensor": [[-1.94, 0.11, 0.04], [0.26, -1.8, 0.48], [0, 0.58, -1.9]]}]}, "structure": {"cell": {"a": 4.943, "b": 4.941, "c": 5.217, "alpha": 63.92, "beta": 63.77, "gamma": 84.57}, "sites": [["Ag", "1a", 0, 0, 0], ["Ag", "1a", 0.2493, 0.817, 0.4754], ["Cu", "1a", 0.3914, 0.6081, 0.032], ["P", "1a", 0.6972, 0.2441, 0.5153], ["O", "1a", 0.0062, 0.4254, 0.3734], ["O", "1a", 0.4409, 0.3694, 0.7192], ["O", "1a", 0.6313, 0.2416, 0.2531], ["O", "1a", 0.7284, 0.9109, 0.7309]], "relaxed_in": "r²SCAN", "starting_structure": "a calculated one from the Alexandria database"}, "ground_state": {"method": "r²SCAN", "program": "dft", "energy_above_hull_meV_per_atom": 67, "magnetic_order": "none"}, "notes_on_the_results": {"notes": ["Where the gap without exact exchange is narrow or closed, as it is here, HSE06's electronic permittivity can be far off."]}, "run_times": {"this_property": ["HSE06 single point (8 atoms, 80 k-points): 20 s on 16 vCPUs (AMD EPYC).", "HSE06 DFPT permittivity and Born charges with their ground state (8 atoms, 80 k-points): 8.5 min on 16 vCPUs (AMD EPYC).", "Together these used 2.4 vCPU-hours."]}}